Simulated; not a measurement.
{"formula": "Cs2PbCe2Se6", "space_group": "C2/m", "property": "band gap", "method": {"name": "HSE06, without phonons or spin–orbit coupling, but for the values that name the coupling", "program": "dft", "known_error": "In our three tests on gaps that end in an empty f level, HSE06 without spin–orbit coupling lay 0 to 1.1 eV above the measured optical gap."}, "notes": ["HSE06's band edges were sought on its k-mesh, at points where the ground state's bands lie at or near their edges, and where its own levels pointed to a narrower gap. So a place that symmetry doesn't fix is usually taken from those bands, and is only rough.", "The change that spin–orbit coupling makes to the gap is from HSE06 made self-consistent with it.", "Coordinates of k are in the reciprocal axes of the conventional cell.", "The remaining notes are on the crystal's structure and ground state.", "r²SCAN leaves the 4f electron of trivalent Ce at the Fermi level, which can make an insulator a metal. A partly filled 4f shell has several states in r²SCAN, and a calculation can end in one that is up to 0.1 eV per atom above the lowest."], "caution": "The crystal's structure or ground state is in some doubt; see the notes after the results.", "values": {"band_gap_eV": 1.64, "gap_type": "indirect", "valence_top_at": "near k = (0, 0.33, 0)", "conduction_bottom_at": "zone-boundary point k = (0, 0, 0.5)", "least_direct_gap_eV": 1.68, "least_direct_gap_at": "near k = (0, 0.33, 0)", "band_gap_with_spin_orbit_eV": 1.48, "least_direct_gap_with_spin_orbit_eV": 1.51}, "structure": {"cell": {"a": 7.406, "b": 12.883, "c": 8.688, "beta": 105.24}, "sites": [["Cs", "4g", 0, 0.1585, 0], ["Pb", "2c", 0, 0, 0.5], ["Ce", "4h", 0, 0.334, 0.5], ["Se", "4i", 0.2987, 0, 0.3121], ["Se", "8j", 0.2345, 0.1781, 0.686]], "relaxed_in": "r²SCAN+rVV10", "starting_structure": "a calculated one from the Alexandria database"}, "ground_state": {"method": "r²SCAN+rVV10", "program": "dft", "energy_above_hull_meV_per_atom": 36, "band_gap_eV": 0.94, "band_gap_with_spin_orbit_eV": 0.86, "magnetic_order": "none"}, "notes_on_the_results": {"notes": ["The remaining notes are on the crystal's structure and ground state.", "Its Ce comes out tetravalent, with no moment, which is doubtful in a compound without N, O, F or Cl: in our tests Ce was trivalent in all 30 such compounds that had a gap and a measured structure, though most of their formulas ask for that. So the real crystal, if it exists, may have moments on Ce, and then a narrower gap or none, whatever the method's usual error."]}, "run_times": {"this_property": ["HSE06 single point with band energies (11 atoms, 45 k-points, bands at 6 k-points): 2.5 min on 32 vCPUs (Intel Xeon).", "HSE06 single point with band energies (11 atoms, 12 k-points, bands at 2 k-points): 1.7 min on 16 vCPUs (Intel Xeon).", "HSE06+SOC single point with band energies (11 atoms, 12 k-points, bands at 2 k-points): 4.2 min on 32 vCPUs (Intel Xeon).", "Together these used 4.0 vCPU-hours."]}}